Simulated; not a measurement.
{"formula": "NiMnTaO6", "space_group": "P4_2nm", "property": "magnetic ground state among collinear orders", "method": {"name": "r²SCAN+U (U = 2.4 eV on Ni and 1.7 eV on Mn)", "program": "dft", "known_error": "On oxides and halides with a U in our tests, it told rightly whether a magnet has a net moment or is an antiferromagnet in 158 of 184, missed measured ordered moments by 0.3 μB on average, and gave an order to 10 of 11 that really have none. Its competing phases and elements may have used any of our builds. Put on one zero, their energies agreed within 0.13 meV per atom in nine of ten, but about one magnetic run in fifty ended in another state."}, "notes": ["The moments are spins alone, and a site's is that within a sphere whose radius is about 0.4 of its atom's shortest bond.", "A label such as O2 counts that element's sites, in the structure's order.", "The values with spin–orbit coupling rest on a further run, with no atom moved and the spins started along c. All the others leave it out.", "The polarisation is averaged over about 0.1 eV.", "Moments that are too large can reverse the polarisation's sign, as they do in iron."], "caution": "Some of these results are doubtful; see the notes after them.", "values": {"magnetic_order": "ferromagnetic", "kind_of_order_is_decided_in_this_method": false, "net_moment_μB_per_formula_unit": 4.0, "magnetisation_T": 0.51, "site_moments_μB": {"Ni": 1.17, "Mn": 2.65, "O2": -0.07, "O3": -0.09}, "spin_polarisation_at_fermi_level_percent": 78, "with_spin_orbit": {"sizes_of_spin_moments_μB": {"Ni": 1.17, "Mn": 2.65}, "net_spin_moment_μB_per_formula_unit": 4.0}, "without_it_on_the_same_k_points": {"sizes_of_spin_moments_μB": {"Ni": 1.17, "Mn": 2.66}, "net_spin_moment_μB_per_formula_unit": 4.0}, "list_of_orders": [{"order": "parallel spins", "energy_meV_per_magnetic_atom": 0}, {"order": "spins opposed in all of the Mn–Ni pairs at 2.94 Å, half at 3.55 Å and all of the Ni–Ni pairs at 4.57 Å", "energy_meV_per_magnetic_atom": 4.4}, {"order": "spins opposed in half of the Mn–Ni pairs at 2.94 Å, half at 3.55 Å and none of the Ni–Ni pairs at 4.57 Å", "energy_meV_per_magnetic_atom": 8.3}, {"order": "Mn opposed to Ni (spins opposed in all of the Mn–Ni pairs at 2.94 Å, all at 3.55 Å and none of the Ni–Ni pairs at 4.57 Å)", "energy_meV_per_magnetic_atom": 13.0}]}, "structure": {"cell": {"a": 4.574, "c": 8.8}, "sites": [["Ni", "2a", 0, 0, 0], ["Mn", "2a", 0, 0, 0.334], ["Ta", "2a", 0, 0, 0.6673], ["O", "4c", 0.1908, 0.1908, 0.4942], ["O", "4c", 0.1894, 0.1894, 0.1677], ["O", "4c", 0.2038, 0.2038, 0.8325]], "relaxed_in": "r²SCAN+U (U = 2.4 eV on Ni and 1.7 eV on Mn)", "starting_structure": "a calculated one from the Alexandria database"}, "ground_state": {"method": "r²SCAN+U", "program": "dft", "energy_above_hull_meV_per_atom": 92}, "notes_on_the_results": {"notes": ["By their coarse meshes of k-points, the list's energies can be several meV off.", "The magnetic order is undecided, since the lowest states are too close to rank with confidence. One of them has opposed spins and no net moment, and the values are for another.", "This is the lowest state found from 21 collinear starts. The list's distances and energies, per Ni or Mn atom, are from rougher runs with fewer k-points, on the structure relaxed from parallel spins. With the two compared states relaxed and with the full k-points, the best other state (spins opposed in all of the Mn–Ni pairs at 2.94 Å, half at 3.55 Å and half of Ni–Ni at 4.57 Å) lies 2.2 meV per Ni or Mn atom higher. The gap depends on the order: in r²SCAN+U and on the same k-points, another state, with opposed spins and no net moment, has a gap of 0.51 eV. The list leaves out further states, from +9.2 up.", "The electrons with a U may settle in several states, and this is the lowest that a search found in this cell.", "It isn't a half-metal: the minority spin has a gap of 2.32 eV, but the bands that touch have opposite spins.", "The crystal comes out as a metal with its U, which suits insulators: a U favours moments, and an order of charges or orbitals that would open a gap can be missed."]}}